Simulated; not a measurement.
{"formula": "CaPdVO5", "space_group": "P-1", "property": "altermagnetism and spin splitting", "method": {"name": "r²SCAN", "program": "dft", "known_error": "Its classing of a given order agreed with a second analysis for all 137 antiferromagnets in our tests, so it is as sure as the calculated order and structure."}, "notes": ["These values belong to the calculated collinear order, which may well not be the real one, and another order would have others.", "The remaining notes are on the crystal's structure and ground state.", "r²SCAN can choose the wrong magnetic order, or give one to a crystal that really has none."], "caution": "The crystal's structure or ground state is in some doubt; see the notes after the results.", "structure": {"cell": {"a": 5.681, "b": 6.022, "c": 6.915, "alpha": 107.04, "beta": 97.72, "gamma": 111.11}, "sites": [["Ca", "2i", 0.3541, 0.6986, 0.2341], ["Pd", "1a", 0, 0, 0], ["Pd", "1b", 0, 0, 0.5], ["V", "2i", 0.3284, 0.6583, 0.7459], ["O", "2i", 0.0694, 0.6502, 0.852], ["O", "2i", 0.085, 0.9125, 0.2418], ["O", "2i", 0.2862, 0.3588, 0.5925], ["O", "2i", 0.3704, 0.8475, 0.606], ["O", "2i", 0.3992, 0.2428, 0.0451]], "relaxed_in": "r²SCAN", "starting_structure": "a calculated one from the Alexandria database"}, "values": {"is_altermagnet": false, "largest_spin_moment_within_a_sphere_μB": 0.64}, "ground_state": {"method": "r²SCAN", "program": "dft", "energy_above_hull_meV_per_atom": 82, "magnetic_order": "antiferromagnetic", "kind_of_order_is_decided_in_this_method": false}, "notes_on_the_results": {"notes": ["In the calculated order, spins are opposed in all of the Pd1–Pd1 pairs at 5.68 Å and in none at 6.02 Å. An element's sites are numbered as they come in the structure. The real crystal's pattern can be another.", "It isn't an altermagnet, since a translation takes one spin's atoms to the other's, which makes the two spins' bands the same at every k-point. None of the orders that were searched is one.", "The remaining notes are on the crystal's structure and ground state.", "The crystal's relaxation began in space group C2/c with 16 atoms in the primitive cell, and didn't keep that symmetry.", "Against the structure on which the magnetic orders were first compared, the lowest one's relaxation strains the crystal by up to 6.0% and shifts atoms by up to 0.31 Å.", "Without a U, the gap in r²SCAN of a compound with moments on an open d shell can be several times too narrow."]}}